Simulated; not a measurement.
{"formula": "Rb2MgPaSe4", "space_group": "P2/m", "property": "refractive index and optical absorption", "method": {"name": "r²SCAN+rVV10 by independent particles, moved to HSE06's gap, without excitons, local fields, phonons or spin–orbit coupling", "program": "dft", "known_error": "We have no test on magnets, and in our tests on 54 other crystals with direct gaps over 1.2 eV, it missed the refractive index measured below the gap by 3% on average."}, "notes": ["Spin–orbit coupling, which is left out, splits a partly filled f shell, and may change the gap and this spectrum markedly.", "The onsets share the error of HSE06's gap. We have no test on such magnets, and in our tests on four magnetic dioxides of actinides HSE06 missed the measured gap by 0.3 eV on average.", "The remaining notes are on the crystal's structure and ground state.", "Few compounds of Pa have been made, so a missing competing phase is likelier than usual.", "A partly filled 5f shell has several states in r²SCAN, and a calculation can end in one that is up to 0.1 eV per atom above the lowest, with another gap and another ranking of the magnetic orders.", "r²SCAN puts the filled 5f levels of protactinium too high and the empty ones too low, so the real gap may be much wider than r²SCAN's.", "With spin–orbit coupling a gap in r²SCAN+rVV10 is usually too narrow, so it needn't be nearer the real one than the gap without.", "r²SCAN+rVV10 can choose the wrong magnetic order, or give one to a crystal that really has none."], "caution": "Some of these results are doubtful; see the notes after them.", "values": {"refractive_index_at_long_wavelengths": 2.17, "electronic_permittivity": 4.71, "refractive_index_at_589_nm": 2.29, "refractive_index_at_589_nm_by_polarisation": {"at 36° from c": 2.19, "along b": 2.31, "at 19° from a": 2.36}, "birefringence_at_long_wavelengths": 0.104, "birefringence_at_589_nm": 0.169, "abbe_number": null, "onset_of_direct_absorption_at_1_per_μm_eV": 2.49, "onset_above_band_gap_eV": 0.43, "onset_of_direct_absorption_at_10_per_μm_eV": 4.45, "direct_absorption_at_589_nm_per_μm": 0.073, "efficiency_of_an_ideal_solar_cell_0.5_μm_thick_by_direct_absorption_percent": 10.7}, "structure": {"cell": {"a": 7.122, "b": 4.227, "c": 8.269, "beta": 107.45}, "sites": [["Rb", "1a", 0, 0, 0], ["Rb", "1e", 0.5, 0.5, 0], ["Mg", "1f", 0, 0.5, 0.5], ["Pa", "1g", 0.5, 0, 0.5], ["Se", "2m", 0.2262, 0, 0.6892], ["Se", "2n", 0.2637, 0.5, 0.3008]], "relaxed_in": "r²SCAN+rVV10", "starting_structure": "a calculated one from the Alexandria database"}, "ground_state": {"method": "r²SCAN+rVV10", "program": "dft", "energy_above_hull_meV_per_atom": 25, "magnetic_order": "antiferromagnetic"}, "notes_on_the_results": {"notes": ["Every transition is moved up by 1.33 eV, which makes the least direct gap 2.06 eV, as in HSE06. That is also its band gap.", "The transition across r²SCAN+rVV10's least direct gap is forbidden or nearly so: its Kane energy 2|p|²/m is under 0.01 eV. The first transition at that point whose mean Kane energy is 1 eV or more lies 2.52 eV higher.", "Direct absorption that is under 1 per μm, but can still matter in a thick piece, begins at the least direct gap of 2.06 eV.", "Some polarisation reaches 1 per μm at 2.13 eV, and each has done so by 2.62 eV. But they don't all reach it at once until 4.05 eV.", "Up to 9 eV, the mean ε₂, smoothed by 0.1 eV, has peaks of 0.29 at 2.7 eV and 6.5 at 5.1 eV.", "Light of 589 nm lies above the direct gap, so the index there is the real part of a complex one, which we haven't tested and which can change fast with the wavelength. The mean index rises by 0.0945 from 656 to 486 nm, for an Abbe number of 13.7, which doesn't count, since the crystal absorbs at or near those wavelengths.", "Sunlight (AM1.5G) offers 13.4 mA/cm² above the band gap of 2.06 eV, of which a film 500 nm thick on a mirror, with no reflection at its front, absorbs 6.7. With only the radiative loss of a perfect absorber with that gap, a film's efficiency would be 10.7%. That is as uncertain as the absorption near the edge.", "The shift exceeds the gap that it corrects, so the strength of the absorption near the edge is uncertain. Where that absorption is strong, the index is uncertain too, even at long wavelengths. In a magnet one shift for all transitions is crude, and those within an ion's own shell, which colour many such crystals, are missing. With Pa, spin–orbit coupling could lower the edge by anything from almost nothing to about 1.2 eV, and no value from this spectrum is corrected for that. If p, d or f levels of Pa form a band edge, spin–orbit coupling mixes them, which can brighten a weak or forbidden transition, though not one that parity forbids, and can shrink the spread between polarisations. r²SCAN+rVV10 misplaces the f levels of Pa, so the transitions from or to them are unreliable.", "The remaining notes are on the crystal's structure and ground state.", "The ground state's moments on protactinium are the spins alone, without the orbital moments that spin–orbit coupling brings. The real moments on protactinium, and their order, may be quite different, or they may vanish.", "The ground state's band edges weren't searched for again with spin–orbit coupling, so its gap with that may be too wide."]}, "run_times": {"this_property": ["HSE06 single point with band energies, 2 runs (32 atoms, 6 k-points, bands at 6 k-points, spin-polarised): 20 to 25 min each on 32 vCPUs (Intel Xeon).", "PBEsol+U single point, 2 runs (32 atoms, 4 k-points, spin-polarised): 50 s to 3.7 min each on 4 vCPUs (Intel Xeon).", "PBEsol+U single point (32 atoms, 4 k-points, spin-polarised): 2.9 min on 16 vCPUs (Intel Xeon).", "PBEsol+U search for the lowest filling of the orbitals (32 atoms, 4 k-points, spin-polarised, light settings): 6.4 min on 4 vCPUs (AMD EPYC).", "r²SCAN+rVV10 single point with independent-particle optics, 2 runs (32 atoms, 48 k-points, spin-polarised): 18 min (1 k-point for the optics, 98 empty bands) and 2.7 h (214 empty bands, k·p interpolation between the k-points) on 16 vCPUs (Intel Xeon).", "Together these used 74 vCPU-hours."]}}